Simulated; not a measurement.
{"molecule": "CH2C≡CH", "what": "The cross section and rate for the ionisation of propargyl radical by electrons, with its polarisability, in the gas", "formula": "C3H3", "smiles": "[CH2]C#C", "about": "Each species is calculated as one molecule in vacuum, in its lowest form found. Molecules are chosen to fill series, and some have never been made.", "series": ["The ions of hydrocarbon radicals, in the gas"], "method": {"structure": "The lowest form found of the neutral, a doublet, from starts that the learned potential OrbMol-v2 proposed. It was relaxed in ωB97X-D3(BJ), in PySCF.", "cross_section": "The binary-encounter-Bethe (BEB) model of Kim and Rudd (Phys. Rev. A 50, 3954), a formula with no fitted constant, on the binding and kinetic energies of Hartree–Fock orbitals from PySCF 2.15.1. Those are in def2-TZVP. The level with the largest share (99%) of the orbital that ωB97X-D3(BJ)'s ion lacks is moved to ωB97M-V's vertical ionisation energy, as is any that lies above that, and the others keep Hartree–Fock's energies, which are often too deep. The rates depend strongly on those levels, so they're rougher than the peak. It's the total over all the ions that a collision gives, but leaves out excitation followed by autoionisation. Orbitals of like energies are listed together.", "on_G₀W₀'s_levels": "The same sum, on ωB97X-D3(BJ)'s orbitals in that basis, with their binding energies from PySCF's G₀W₀ (density-fitted, by analytic continuation), and with no level moved. Each estimates a band of the photoelectron spectrum, without spin–orbit coupling, though beyond about 20 eV a real band often breaks up into satellites. Levels that DFT puts deeper than 40 eV only keep DFT's energies, and are marked so. A level's make-up is Löwdin's, in the free atoms' orbitals. Each spin has levels of its own, which only roughly stand for the ion's multiplets.", "dipole_and_polarisability": "ωB97M-V without its VV10 term, in PySCF, with all electrons in x2c-TZVPPall and diffuse functions. The polarisability is the electronic part alone, from the dipole in small static fields."}, "checks_against_measurements": ["On 13 measured peak cross sections of main-group molecules (etchants, CO2 and halides of Si, Ga, Ge and Sn), BEB on Hartree–Fock's levels is off by a mean of 1.54 Å² (20.6%), and it misses the limits that were set beforehand (20% in values, 50% in their differences, and 85% of those with the right sign). Its mean signed error is -9.8%, and its largest is 3.71 Å². Its differences between related molecules are 38% off, and 10 of the 11 that are clearly not zero have the right sign. On those 13, BEB on G₀W₀'s levels is off by 22.7%, and misses the limits too. On 7 more (alcohols, oxides of nitrogen and C2H2), which are too few to judge, the two are off by 12.5% and 20.6%, or 16.1% and 19.5% with a rough value for SiMe4.", "The rates, and the cross sections away from the peak, aren't checked.", "On 240 measured photoelectron bands up to 20 eV, of 50 small closed-shell molecules with no metal (matched in order), G₀W₀ is off by a mean of 0.24 eV (1.6%) and at most 1.0 eV, which passes the limit of 3% that was set beforehand. On 58 measured first bands of closed shells, many with heavy atoms, G₀W₀ is off by a mean of 0.15 eV (1.3%) and at most 0.5 eV, which passes the limit of 3% that was set beforehand. Radicals' aren't checked.", "On 16 measured polarisabilities (of hydrides, halides, three metallocenes and OsO4), ωB97M-V is off by a mean of 0.31 Å³ (3.6%), which passes the limit of 6% that was set beforehand, as do its trends. It had no case like this one, so this counts as unchecked."], "vertical_ionisation_energy_eV": {"ωB97M-V": 8.59, "PBE0-D3(BJ)": 8.77, "r²SCAN-D4": 8.84, "B2GP-PLYP-D3(BJ)": 8.57, "CCSD(T)": 8.64}, "Hartree–Fock_orbitals_[binding_eV,kinetic_eV,electrons]": [[9.7, 32.5, 1, "moved to the ionisation energy"], [10.7, 30.1, 1], [11.0, 29.7, 1], [11.6, 28.4, 1], [13.3, 28.5, 1], [16.7, 26.3, 2], [17.6, 36.8, 2], [19.5, 32.4, 1], [19.9, 35.0, 1], [24.6, 42.3, 1], [26.5, 43.7, 1], [28.9, 45.7, 2], [305.9, 435.8, 6]], "BEB_cross_section_Å²": {"10 eV": 0.134, "12 eV": 0.476, "15 eV": 1.26, "20 eV": 2.55, "30 eV": 4.6, "50 eV": 6.31, "70 eV": 6.64, "100 eV": 6.43, "200 eV": 5.06, "500 eV": 2.95, "1000 eV": 1.78}, "its_peak": {"eV": 72, "Å²": 6.65}, "BEB_rate_coefficient_for_Maxwellian_electrons_m³_per_s": {"kT = 2 eV": {"value": 2.5e-16, "with_the_methods'_highest_and_lowest_ionisation_energies": [2.2e-16, 2.5e-16]}, "kT = 3 eV": {"value": 1.7e-15, "with_the_methods'_highest_and_lowest_ionisation_energies": [1.6e-15, 1.7e-15]}, "kT = 5 eV": {"value": 9.9e-15, "with_the_methods'_highest_and_lowest_ionisation_energies": [9.6e-15, 9.9e-15]}, "kT = 10 eV": {"value": 4.8e-14, "with_the_methods'_highest_and_lowest_ionisation_energies": [4.7e-14, 4.8e-14]}}, "on_G₀W₀'s_levels": {"G₀W₀_levels_[binding_eV,kinetic_eV,electrons,make-up]": [[8.7, 33.1, 1, "99% C 2p"], [10.8, 31.1, 2, "90% C 2p"], [11.4, 28.9, 1, "96% C 2p"], [12.4, 29.2, 1, "95% C 2p"], [15.8, 26.8, 2, "65% C 2p, 30% H 1s"], [16.3, 37.6, 2, "72% C 2p, 21% H 1s"], [18.2, 34.7, 2, "45% C 2p, 32% H 1s"], [22.3, 43.8, 1, "43% C 2s, 37% C 2p"], [23.0, 44.7, 1, "46% C 2s, 36% C 2p"], [25.1, 46.1, 2, "76% C 2s"], [280.0, 435.3, 6, "99% C 1s", "DFT's"]], "BEB_cross_section_Å²": {"10 eV": 0.113, "12 eV": 0.461, "15 eV": 1.28, "20 eV": 2.76, "30 eV": 5.0, "50 eV": 6.79, "70 eV": 7.12, "100 eV": 6.87, "200 eV": 5.39, "500 eV": 3.13, "1000 eV": 1.89}, "its_peak": {"eV": 72, "Å²": 7.12}, "BEB_rate_coefficient_for_Maxwellian_electrons_m³_per_s": {"kT = 2 eV": 2.4e-16, "kT = 3 eV": 1.8e-15, "kT = 5 eV": 1e-14, "kT = 10 eV": 5.1e-14}, "agreement": "Its first level, at 8.75 eV, is 2% above ωB97M-V's vertical ionisation energy. Its peak is 7% above that on Hartree–Fock's levels, and its rate at kT = 3 eV is 2% above theirs."}, "in_ωB97M-V": {"dipole_moment_D": 0.11, "mean_polarisability_Å³": 5.78}, "atoms_in_ωB97X-D3(BJ)_Å": "C 0.000 0.000 0.000; C 1.305 0.321 0.278; C 2.463 0.607 0.525; H -0.629 0.685 -0.555; H -0.417 -0.942 0.332; H 3.476 0.856 0.741", "run_times": ["ωB97X-D3(BJ) relaxations of a neutral species, with its vibrations, and its single points in four functionals and with spin–orbit coupling, and its ions at that structure, its Hartree–Fock orbitals and its dipole in small fields, in PySCF (6 atoms): 192 s on 4 vCPUs (AMD EPYC).", "ωB97X-D3(BJ) single points of a neutral and its cation, with the neutral's Hartree–Fock orbitals and G0W0 levels, in PySCF (6 atoms): 17 s on 4 vCPUs (AMD EPYC)."]}